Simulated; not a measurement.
{"step": "CH3CHCH* → CH2CHCH* + H*", "face": "RhAl(110)", "about": "Part of a network of reactions for the thermal atomic layer deposition of RhAl on itself. The slab was cut from the crystal at rev-vdW-DF2's lattice (a = 2.990 Å), and is 6.4 Å thick, with its lowest 50% of atoms held and Al and Rh outermost. In rev-vdW-DF2 it had the lowest surface energy of 8 endings of 5 low-index faces that aren't polar, each in its smallest cell, at chemical potentials midway between those of the film's equilibria with its two neighbouring solids. In rev-vdW-DF2's tests of this slab with Cl, CO and an adatom, a finer k-mesh than the energies' moved an energy of adsorption by up to 0.04 eV (2.3%), a wider cell (where the site was the same) by 0.009 eV (0.5%), and more held layers by 0.06 eV (3.7%), where the percentages are of those energies' mean size.", "method": "Plane-wave PAW DFT in our DFT code. rev-vdW-DF2 made the structures and vibrations, from starts that learned potentials proposed, and r²SCAN+rVV10, optB88-vdW and RPBE are single points on those structures. optB88-vdW is close kin to rev-vdW-DF2, so their agreement shows little, and RPBE has no dispersion, so it binds large fragments too weakly. A star marks what is adsorbed. Each fragment is alone in its cell on a clean face, where a film that grows is crowded and rough. Energies are electronic, with no zero-point energy unless they say so. The slab is Al32Rh32, with its lowest 32 atoms held, in a cell of 1.01 nm² by 22.5 Å, with a dipole correction. Its k-mesh is 2×2 shifted for structures and 3×3 for energies, which are extrapolated from a Gaussian smearing of 0.2 eV. Each energy had a search for lower electronic states. rev-vdW-DF2's also tested for a magnet, and the other methods have spin only where it found one. Wavenumbers are with the slab held still, so by the reduced mass the stretch of a bond to one of its atoms is too low, by up to about half where that atom is much the lighter. Reactants and products are each at their lowest found, and apart, from runs that aren't among those timed here. Atoms count as bonded within 1.22 times the sum of their covalent radii plus 0.1 Å, and hollows of different stacking aren't told apart.", "search": "The learned potential PET-MAD began 18 scans and 40 guesses with the bonds half made, and refined the lowest, which it also tried at 24 other places. Another learned potential climbed from 32 copies of the lowest tops. DFT tried 4 of the lowest paths, and a lower one may exist. Moves between sites and conformers are taken to be faster than the step. One calculator jumped between all these structures, which is the likely cause of any warning on its trajectory's energy.", "known_errors": ["Against 15 barriers of small molecules on Ru, Rh, Ir and NiAl, derived from measurements (three are those of functionals that match molecular beams, one of them RPBE), the mean absolute error was 0.41 eV (46% of the mean size) in rev-vdW-DF2, 0.50 (55%) in r²SCAN+rVV10, 0.35 (39%) in optB88-vdW and 0.16 (18%) in RPBE. On average rev-vdW-DF2 put the 7 from the gas 0.56 eV (77%) too low, the 5 splittings on the surface 0.29 eV (31%) too low and the 3 recombinations 0.28 eV (22%) too high. In rev-vdW-DF2, 29 differences between them of over 0.2 eV (0.87 on average) were 58% off, and 86% had the right sign. So rev-vdW-DF2 missed our pass mark (0.2 eV and 25%, with differences under 50% off and 85% right in sign). RPBE met it. Trends between faces are barely tested. No measured case had a halogen, a precursor or a large ligand, or was on Mo or a silicide.", "A random 162 steps were searched again on PET-MAD alone, about three times as hard and from another seed. In rev-vdW-DF2 its top was over 0.1 eV lower (about 14% of a typical barrier) in 24, and that much higher in 11. Only 10 of the lower ones were converged saddles that lead to the products, and those were at most 0.5 eV lower.", "As a test of the program alone, VASP made r²SCAN+rVV10 single points on the same structures for 1099 steps of smaller fragments without spin. Its barriers differed from our DFT code's by a mean 0.004 eV (0.6% of their mean size), and by at most 0.03."], "outcome": "The top is a saddle that was converged on DFT's forces, with a negative curvature along its mode. DFT relaxations from its two sides gave the structures before and after it. Those could stop at 0.05 eV/Å, so either may be a shelf and no true minimum.", "top_above_the_reactants_eV": {"rev-vdW-DF2": 1.02, "r²SCAN+rVV10": 1.03, "optB88-vdW": 1.06, "RPBE": 1.23, "range": "0.21 eV, 19% of their mean size (0.04 eV without RPBE)"}, "reaction_energy_eV": {"rev-vdW-DF2": 0.27, "r²SCAN+rVV10": 0.17, "optB88-vdW": 0.32, "RPBE": 0.49, "range": "0.32 eV, 102% of their mean size (0.15 eV without RPBE)", "signs": "agree"}, "rates": {"about": "By transition-state theory, at kT/h over the highest in free energy of the top and the two sides, with no tunnelling, diffusion or count of equivalent paths. Where two fragments meet, a constant is per site, and is to be multiplied by both coverages. The adsorbate's atoms vibrate harmonically on a rigid slab, with imaginary modes and those under 50 cm⁻¹ raised to that, which understates the entropy of what is loosely bound.", "°C": [200, 300, 400], "forward": {"rev-vdW-DF2_zero_point_change_to_the_top_eV": -0.13, "rev-vdW-DF2_prefactor_over_the_top_at_300_°C_per_s": "2.2e+12", "log10_rate_constant_per_s": {"rev-vdW-DF2": [2.8, 4.5, 5.7], "r²SCAN+rVV10": [2.7, 4.4, 5.7], "optB88-vdW": [2.4, 4.2, 5.4], "RPBE": [0.6, 2.7, 4.1], "range": [2.2, 1.8, 1.6], "range_without_RPBE": [0.4, 0.3, 0.3]}}, "backward": {"rev-vdW-DF2_zero_point_change_to_the_top_eV": 0.03, "rev-vdW-DF2_prefactor_over_the_top_at_300_°C_per_s": "7.0e+12", "log10_rate_constant_per_s": {"rev-vdW-DF2": [4.4, 5.9, 7.0], "r²SCAN+rVV10": [3.3, 5.0, 6.2], "optB88-vdW": [4.6, 6.0, 7.1], "RPBE": [4.5, 6.0, 7.0], "range": [1.3, 1.0, 0.9], "range_without_RPBE": [1.3, 1.0, 0.9]}}}, "in_rev-vdW-DF2": {"apart": {"CH3CHCH*": "C to 1 Al and 2 Rh; C to 1 Rh", "CH2CHCH*": "C to 1 Al and 1 Rh (×2); C to 1 Al", "H*": "H to 1 Al and 2 Rh"}, "along_the_path": {"before": {"eV_against_the_top_on_the_structures_mesh": -0.66, "parting_C5–H7_Å": 1.12, "bonded": "C to 1 Al and 1 Rh; C to 1 Rh"}, "top": {"eV_against_the_top_on_the_structures_mesh": 0.0, "parting_C5–H7_Å": 1.59, "bonded": "C to 1 Al and 1 Rh; C to 1 Rh (×2); H to 1 Rh"}, "after": {"eV_against_the_top_on_the_structures_mesh": -0.59, "parting_C5–H7_Å": 2.58, "bonded": "C to 1 Al and 1 Rh; C to 1 Rh (×2); H to 1 Al and 2 Rh"}}, "at_the_top": {"bonds_to_the_slab_Å": {"C1–Al(s)": [2.01], "C1–Rh(s)": [2.21], "C3–Rh(s)": [2.3], "C5–Rh(s)": [2.3], "H7–Rh(s)": [1.63]}, "own_bonds_Å": {"C1–H2": 1.1, "C1–C3": 1.42, "C3–H4": 1.1, "C3–C5": 1.49, "C5–H6": 1.09, "C5–H8": 1.1}, "bader_charge_e": -0.94, "bader_charges_e": {"C1": -0.76, "H2": -0.0, "C3": -0.08, "H4": 0.04, "C5": -0.11, "H6": 0.04, "H7": -0.09, "H8": 0.02}, "work_function_eV": {"clean": 5.05, "with_it": 4.48}, "d_band_centre_of_the_bonded_atoms_when_clean_eV": -1.61, "largest_move_of_a_slab_atom_Å": 0.21, "wavenumbers_cm-1": "800i 131 141 265 321 350 445 463 539 772 797 866 939 1081 1116 1162 1225 1359 1412 1850 2941 2961 2995 3039", "structure_Å": "C1 0.00 0.00 1.59; H2 -0.22 -0.94 2.12; C3 -0.72 1.13 2.05; H4 -1.58 1.00 2.71; C5 -0.03 2.44 2.18; H6 0.98 2.35 2.59; H7 0.12 3.76 1.30; H8 -0.61 3.14 2.79; Al(s) 1.37 0.31 0.15; Rh(s) -1.37 0.53 -0.06; Rh(s) 0.38 2.88 -0.04"}}, "run_times": ["a search for a fragment's poses with the learned potential PET-MAD (72 atoms): 409 s on 16 vCPUs (Intel Xeon).", "a search for a step's saddles with the learned potential PET-MAD (72 atoms): 1,128 s on 16 vCPUs (AMD EPYC).", "rev-vdW-DF2 search for a saddle and its ends in our DFT code, with the learned potential PET-MAD choosing the steps, 2 runs (72 atoms): 214 to 364 s each on 16 vCPUs (AMD EPYC).", "rev-vdW-DF2 relaxation of a slab in our DFT code (64 atoms): 21 s on 16 vCPUs (AMD EPYC).", "rev-vdW-DF2 single point on a slab in our DFT code, with a search for lower electronic states, 3 runs (64 to 72 atoms): 12 to 139 s each on 16 vCPUs (AMD EPYC).", "r²SCAN+rVV10 single point on a slab in our DFT code, with a search for lower electronic states, 2 runs (64 to 72 atoms): 55 to 79 s each on 16 vCPUs (AMD EPYC).", "optB88-vdW single point on a slab in our DFT code, with a search for lower electronic states, 2 runs (64 to 72 atoms): 19 to 28 s each on 16 vCPUs (AMD EPYC).", "RPBE single point on a slab in our DFT code, with a search for lower electronic states, 2 runs (64 to 72 atoms): 16 to 21 s each on 16 vCPUs (AMD EPYC).", "searches for saddles and their ends with a learned potential, and not DFT (72 atoms): 20 s on one shared H100.", "rev-vdW-DF2 force constants of an adsorbate by finite differences in our DFT code, 2 runs (72 atoms): 237 to 701 s each on 16 vCPUs (AMD EPYC, Intel Xeon)."]}